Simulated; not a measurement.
{"material": "amorphous SiO₂/largely crystalline HfO₂ with an oxide layer of Li, at 10.9×10¹⁴ cations/cm²", "family": "thinner and thicker dipole layers between amorphous silica and largely crystalline hafnia", "design": {"dopant": "Li", "codopant": null, "share": 50, "cations": 12}, "added_cations_1e14_per_cm2": {"Li": 10.88}, "method": "Learned potentials made this structure. NEP89 quenched the two films, and PET-MAD relaxed them, and then, with every mass set to 25 u, melted the middle of the stack at 5000 K, held it at 3200 K for 4.5 ps, cooled it to 1400 K in 9 ps and then to 100 K, and relaxed it. r²SCAN at 500 eV (PAW, Γ point, dipole correction) then relaxed it for up to 12 steps, towards 0.12 eV/Å. Atoms tagged 0 stayed where the potentials put them, and those tagged 2 moved as one body. The undoped stacks' and crystalline oxides' values were calculated beforehand in the DFT code, with the same PAW files. A threshold shift is the vacuum step of a blank, which is the same stack with a layer of HfO₂, less this stack's. The blank's layer has as many cations as this one. What HSE06 adds to the blank is taken from a blank with eight. No cell was tested for whether bonds still join the silica to the hafnia.", "check_against_measurements": "At this dose the method failed its check. With La, Al and Y, mean shifts from the blank were 0.37 V off, where predicting no shift gives 0.29, though the three came out in the measured order. From the stack with no layer, which wasn't the check's zero, they were 0.20 V off. The measured values were interpolated or scaled from other doses, and the other elements and quantities are unchecked at this one. No measured shift was compared for Li.", "limits": "There is no silicon channel, gate metal or fixed charge, and the layer was put at the interface by hand. The potentials have no explicit long-range electrostatics. PET-MAD's energies favour large dipoles more than r²SCAN's do, so it probably exaggerates differences between layers. The slab's free faces can set its gap. The melt's height is fixed by an assumed volume for each oxide, which the added thickness mostly repeats.", "note": "This is one small glass. Its step scatters from glass to glass by 0.6 to 1.2 V, depending on the layer, so only the mean of many is a prediction. A state's shares are as the DFT code divides it among the atoms, and another division would give other shares.", "zero_of_the_shifts": "The blank only adds HfO₂ to HfO₂, which should shift nothing, yet its vacuum step lies 0.41 ± 0.05 V from that of the stack with no layer, for an unknown cause. So the zero of these shifts is unsure by about that much, and those from the blank were mostly more negative than the measured ones.", "threshold_shift_of_all_cells_V": {"mean": -1.073, "standard_error": 0.085, "cells": 125, "mean_from_the_stack_with_no_layer": -0.671}, "r2SCAN": {"vacuum_step_hafnia_less_silica_eV": 0.123, "slab_gap_eV": 4.152, "highest_filled_state_shares": {"Si": 0.0, "O": 0.95, "Hf": 0.04, "Li": 0.01}, "lowest_empty_state_shares": {"Si": 0.31, "O": 0.61, "Hf": 0.01, "Li": 0.07}, "threshold_shift_V": -1.92, "largest_force_left_eV_per_angstrom": 0.118, "dopants": {"Li": {"effective_coordination_number": 3.15, "oxygen_bond_angstrom": 1.969, "share_of_its_oxygens_on_Si": 0.64, "share_of_its_oxygens_on_Hf": 0.61}}, "Si_O_Si_bridges": 40, "oxygens_on_one_Si": 16, "O_O_bonds": 0}, "structure_from_the_learned_potentials": {"cell_angstrom": [10.5, 10.5, 28.0], "elements": "Si O Si O O O O Si Si Si O Si Si O O O O O Si O O O Si Si O O Si O O Si Si O Si O O O O O Si O O Si O O O O O Si Si O O O O Si Si O O O O O O Si Si O O O O Si O Si O O O Hf Hf O Hf Hf O Hf Hf O O O O O O O O O Hf Hf Hf O O O O O O O Hf Hf Hf Hf O O O O Hf O O O Hf O O Hf O O O O O Hf O O O O O Hf O O O O Hf O Hf Hf Hf Hf O O O O O Hf Li Li Li O Li Li O Li Li Li O Li O O Li Li O Li", "tags": "111110010000110110011101010101100001001110000101001011000001110010111011222111211211211111222111121211121212111112122212112122121112111112111221111111111111111111", "positions_angstrom": [[6.401, 6.787, 9.762], [2.201, 6.212, 12.942], [0.629, 2.058, 9.867], [9.764, 3.642, 13.204], [7.468, 0.236, 10.082], [4.228, 0.771, 6.057], [3.615, 0.023, 8.411], [10.433, 6.856, 10.206], [8.544, 1.323, 6.173], [1.654, 8.799, 6.677], [7.317, 7.693, 6.154], [6.32, 3.353, 6.209], [6.334, 5.828, 12.867], [5.765, 2.2, 10.469], [10.498, 6.438, 8.598], [6.514, 5.945, 11.145], [9.638, 8.156, 10.657], [3.289, 8.769, 6.508], [4.272, 9.977, 7.026], [6.612, 8.336, 10.198], [8.401, 10.242, 14.742], [5.386, 4.573, 13.288], [1.027, 1.058, 5.888], [6.338, 3.2, 9.275], [3.034, 5.487, 8.074], [5.152, 4.342, 9.263], [7.544, 6.204, 6.797], [1.504, 7.243, 10.56], [8.376, 9.32, 8.037], [6.917, 10.355, 18.368], [5.696, 1.447, 11.912], [3.107, 3.1, 7.183], [0.102, 6.146, 7.018], [7.594, 2.522, 5.624], [7.888, 10.376, 5.757], [7.064, 1.409, 12.853], [9.104, 5.886, 6.49], [1.35, 9.315, 8.219], [0.061, 2.302, 12.83], [9.968, 0.841, 9.693], [9.964, 5.499, 10.917], [2.081, 4.222, 7.718], [1.308, 1.248, 7.494], [0.946, 4.78, 6.711], [2.177, 1.953, 5.11], [0.514, 2.713, 11.309], [8.712, 1.345, 7.817], [6.916, 9.607, 11.099], [7.343, 9.203, 6.757], [6.665, 4.953, 6.216], [4.596, 2.139, 12.835], [1.139, 9.95, 5.63], [5.494, 10.304, 11.565], [4.067, 5.493, 9.329], [8.544, 0.18, 8.941], [5.803, 9.532, 7.149], [6.145, 2.661, 7.687], [0.892, 7.412, 6.369], [7.179, 6.339, 8.375], [7.847, 5.421, 13.254], [1.094, 3.406, 8.92], [8.253, 0.333, 13.286], [2.012, 0.276, 8.605], [4.918, 3.121, 5.372], [3.341, 5.379, 10.782], [10.025, 1.533, 5.528], [1.906, 0.998, 10.014], [2.73, 6.764, 11.523], [7.793, 3.697, 9.643], [3.613, 2.255, 5.883], [4.846, 6.91, 9.232], [7.903, 9.47, 12.366], [1.798, 9.782, 21.041], [8.804, 8.11, 22.171], [0.065, 5.674, 20.563], [0.185, 3.826, 15.604], [8.923, 2.8, 19.956], [0.082, 4.448, 17.48], [8.813, 4.684, 21.069], [3.649, 4.437, 17.347], [5.13, 7.928, 18.302], [7.055, 6.865, 22.299], [7.178, 3.261, 15.564], [6.978, 0.997, 19.604], [5.302, 1.718, 21.746], [10.376, 6.228, 18.581], [10.436, 1.069, 16.191], [8.458, 8.113, 16.349], [1.853, 5.744, 17.097], [0.898, 8.354, 16.109], [3.545, 0.382, 21.578], [7.046, 0.382, 21.59], [5.301, 8.118, 22.165], [3.247, 8.665, 17.838], [3.496, 3.887, 19.437], [10.232, 8.773, 18.243], [5.253, 0.876, 15.23], [3.556, 9.304, 22.881], [8.846, 3.178, 17.886], [8.805, 1.714, 21.762], [9.68, 9.744, 16.442], [1.571, 2.143, 15.786], [5.292, 2.826, 14.755], [3.565, 5.677, 20.562], [0.804, 9.024, 13.154], [1.804, 1.718, 21.744], [6.99, 6.085, 18.526], [1.793, 7.211, 20.365], [9.191, 4.97, 14.664], [3.524, 1.433, 19.808], [5.303, 3.08, 17.882], [3.334, 8.696, 14.607], [1.819, 2.686, 19.97], [5.315, 4.691, 21.058], [5.321, 5.08, 16.364], [0.044, 0.38, 21.588], [5.295, 7.21, 20.359], [3.554, 6.863, 22.302], [5.364, 10.214, 17.895], [0.05, 9.3, 22.89], [7.123, 8.76, 18.788], [4.209, 9.902, 16.083], [7.044, 9.303, 22.89], [3.741, 7.969, 11.602], [1.814, 4.688, 21.06], [0.055, 6.859, 22.308], [7.06, 3.676, 19.605], [7.07, 5.674, 20.561], [0.12, 3.88, 19.517], [3.971, 6.176, 18.55], [3.483, 3.267, 15.578], [5.303, 9.783, 21.029], [6.976, 4.216, 17.366], [5.476, 8.103, 16.363], [1.531, 7.695, 14.285], [8.633, 7.372, 18.14], [5.191, 2.793, 19.946], [1.8, 8.114, 22.17], [2.568, 0.465, 15.893], [1.759, 3.079, 17.683], [0.075, 1.432, 19.807], [8.807, 7.207, 20.363], [8.798, 9.778, 21.044], [1.51, 7.653, 17.936], [0.617, 9.192, 11.28], [4.059, 3.923, 12.144], [8.436, 4.55, 11.556], [8.786, 5.442, 16.648], [4.545, 8.34, 13.187], [8.648, 1.88, 16.466], [10.325, 6.438, 14.102], [9.427, 8.009, 12.626], [5.212, 6.612, 15.275], [2.007, 10.475, 13.917], [5.949, 7.2, 13.594], [9.455, 4.491, 9.36], [1.343, 1.919, 13.726], [8.134, 0.261, 17.409], [7.052, 8.438, 15.192], [0.482, 5.22, 12.506], [9.606, 0.997, 12.712], [4.373, 8.963, 10.263]]}, "structure_after_r2SCAN": {"cell_angstrom": [10.5, 10.5, 28.0], "elements": "Si O Si O O O O Si Si Si O Si Si O O O O O Si O O O Si Si O O Si O O Si Si O Si O O O O O Si O O Si O O O O O Si Si O O O O Si Si O O O O O O Si Si O O O O Si O Si O O O Hf Hf O Hf Hf O Hf Hf O O O O O O O O O Hf Hf Hf O O O O O O O Hf Hf Hf Hf O O O O Hf O O O Hf O O Hf O O O O O Hf O O O O O Hf O O O O Hf O Hf Hf Hf Hf O O O O O Hf Li Li Li O Li Li O Li Li Li O Li O O Li Li O Li", "tags": "111110010000110110011101010101100001001110000101001011000001110010111011222111211211211111222111121211121212111112122212112122121112111112111221111111111111111111", "positions_angstrom": [[6.323, 6.905, 9.68], [2.002, 6.501, 12.892], [0.585, 2.081, 9.808], [9.47, 3.926, 13.006], [7.372, 0.351, 9.976], [4.228, 0.771, 6.057], [3.615, 0.023, 8.411], [10.283, 7.064, 10.124], [8.544, 1.323, 6.173], [1.654, 8.799, 6.677], [7.317, 7.693, 6.154], [6.32, 3.353, 6.209], [5.99, 6.026, 12.784], [5.585, 2.245, 10.351], [10.498, 6.438, 8.598], [6.299, 6.11, 11.084], [9.488, 8.415, 10.421], [3.289, 8.769, 6.508], [4.272, 9.977, 7.026], [6.492, 8.469, 10.085], [8.102, 10.506, 14.624], [4.986, 4.802, 13.159], [1.027, 1.058, 5.888], [6.264, 3.259, 9.261], [3.034, 5.487, 8.074], [5.102, 4.426, 9.248], [7.544, 6.204, 6.797], [1.341, 7.387, 10.502], [8.376, 9.32, 8.037], [6.452, 10.686, 18.216], [5.424, 1.57, 11.81], [3.107, 3.1, 7.183], [0.102, 6.146, 7.018], [7.594, 2.522, 5.624], [7.888, 10.376, 5.757], [6.764, 1.561, 12.757], [9.104, 5.886, 6.49], [1.35, 9.315, 8.219], [-0.257, 2.562, 12.685], [9.977, 0.776, 9.692], [9.694, 5.793, 10.91], [2.081, 4.222, 7.718], [1.308, 1.248, 7.494], [0.946, 4.78, 6.711], [2.177, 1.953, 5.11], [0.265, 2.852, 11.152], [8.712, 1.345, 7.817], [6.742, 9.759, 10.984], [7.343, 9.203, 6.757], [6.665, 4.953, 6.216], [4.286, 2.308, 12.646], [1.139, 9.95, 5.63], [5.299, 10.418, 11.433], [4.032, 5.591, 9.326], [8.544, 0.18, 8.941], [5.803, 9.532, 7.149], [6.145, 2.661, 7.687], [0.892, 7.412, 6.369], [7.179, 6.339, 8.375], [7.465, 5.554, 13.206], [1.109, 3.405, 8.886], [7.986, 0.54, 13.158], [2.012, 0.276, 8.605], [4.918, 3.121, 5.372], [3.233, 5.556, 10.745], [10.025, 1.533, 5.528], [1.874, 1.042, 10.001], [2.574, 6.956, 11.454], [7.702, 3.751, 9.696], [3.613, 2.255, 5.883], [4.791, 7.002, 9.094], [7.709, 9.638, 12.268], [1.286, 10.133, 20.887], [8.292, 8.462, 22.017], [-0.447, 6.025, 20.409], [-0.188, 4.133, 15.455], [8.406, 3.144, 19.814], [-0.425, 4.744, 17.346], [8.301, 5.036, 20.914], [3.155, 4.765, 17.203], [4.654, 8.262, 18.158], [6.542, 7.217, 22.145], [6.633, 3.444, 15.498], [6.499, 1.33, 19.444], [4.79, 2.07, 21.591], [9.875, 6.541, 18.416], [9.965, 1.422, 16.082], [8.04, 8.437, 16.226], [1.364, 6.051, 16.942], [0.488, 8.67, 15.944], [3.033, 0.734, 21.424], [6.534, 0.734, 21.436], [4.789, 8.47, 22.01], [2.778, 9.004, 17.691], [2.983, 4.238, 19.292], [9.803, 9.089, 18.121], [4.775, 1.161, 15.077], [3.044, 9.656, 22.727], [8.348, 3.5, 17.739], [8.292, 2.066, 21.607], [9.282, 10.07, 16.334], [1.137, 2.427, 15.687], [4.823, 3.104, 14.638], [3.053, 6.028, 20.407], [0.49, 9.323, 12.968], [1.291, 2.07, 21.589], [6.515, 6.428, 18.362], [1.281, 7.563, 20.21], [8.916, 5.296, 14.505], [3.015, 1.782, 19.658], [4.791, 3.422, 17.754], [2.998, 9.002, 14.414], [1.307, 3.03, 19.813], [4.803, 5.042, 20.904], [4.833, 5.39, 16.206], [-0.468, 0.732, 21.434], [4.783, 7.562, 20.205], [3.042, 7.215, 22.148], [4.898, 10.54, 17.743], [-0.462, 9.652, 22.736], [6.649, 9.1, 18.661], [3.759, 10.204, 15.949], [6.532, 9.655, 22.736], [3.612, 8.135, 11.442], [1.302, 5.04, 20.906], [-0.457, 7.211, 22.154], [6.55, 4.026, 19.454], [6.557, 6.026, 20.407], [-0.393, 4.218, 19.38], [3.45, 6.53, 18.393], [3.01, 3.557, 15.457], [4.791, 10.135, 20.875], [6.474, 4.529, 17.213], [5.021, 8.39, 16.228], [1.205, 8.028, 14.14], [8.155, 7.726, 18.018], [4.675, 3.154, 19.808], [1.288, 8.465, 22.016], [2.093, 0.722, 15.748], [1.27, 3.385, 17.568], [-0.438, 1.774, 19.658], [8.295, 7.559, 20.209], [8.286, 10.129, 20.89], [1.058, 7.953, 17.796], [0.214, 9.694, 11.1], [3.782, 4.062, 11.972], [8.191, 4.739, 11.556], [8.335, 5.713, 16.422], [4.294, 8.655, 13.034], [8.109, 2.176, 16.304], [10.003, 6.768, 13.87], [9.248, 8.231, 12.482], [4.706, 6.922, 15.111], [1.666, 10.807, 13.761], [5.633, 7.418, 13.491], [9.378, 4.559, 9.522], [0.999, 2.198, 13.612], [7.667, 0.565, 17.251], [6.63, 8.6, 15.04], [0.267, 5.542, 12.452], [9.297, 1.253, 12.56], [4.293, 9.041, 10.09]]}, "run_times": ["melt and quench of 2 cells with the learned potential PET-MAD, 64 runs (162 atoms): 2,382 to 5,534 s each on 4 vCPUs (AMD EPYC, Intel Xeon).", "r²SCAN relaxation, 125 runs (162 atoms): 84 to 815 s each on 16 vCPUs (AMD EPYC, Intel Xeon).", "HSE06 single point, 4 runs (162 atoms): 413 to 590 s each on 16 vCPUs (AMD EPYC)."]}